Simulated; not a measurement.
{"formula": "Na6BaO4", "space_group": "P4_2/nmc", "property": "electric field gradients and quadrupole couplings", "method": {"name": "r²SCAN", "program": "dft", "known_error": "In our tests on 74 crystals, 83 quadrupole couplings of various elements lay typically 10% from the measured ones, and within 25% four times in five, though small ones can be far off."}, "notes": ["The gradients are for atoms at rest. Vzz is the tensor's principal value of largest size. A coupling is the size of eQVzz/h, for the isotope's tabulated quadrupole moment Q (Stone, IAEA, INDC(NDS)-0833, 2021). A site's number counts its element's sites in the structure's order.", "The remaining notes are on the crystal's structure and ground state.", "The gap in r²SCAN is typically 20 to 30% too narrow, by our tests."], "caution": "The crystal's structure or ground state is in some doubt; see the notes after the results.", "structure": {"origin_choice": 2, "cell": {"a": 8.018, "c": 5.617}, "sites": [["Na", "4d", 0.25, 0.25, 0.2314], ["Na", "8f", 0.5356, 0.4644, 0.25], ["Ba", "2a", 0.75, 0.25, 0.75], ["O", "8g", 0.25, 0.0189, 0.4832]], "relaxed_in": "r²SCAN", "starting_structure": "a calculated one from the Materials Project"}, "values": {"sites": {"Na1": {"Vzz_1e21_V_per_m2": -0.35, "asymmetry": 0.2, "Vzz_axis": "along c", "isotope": "23Na", "quadrupole_coupling_size_MHz": 0.879, "highest_NQR_line_MHz": 0.442}, "Na2": {"Vzz_1e21_V_per_m2": -2.19, "asymmetry": 0.26, "Vzz_axis": "at 23° to its shortest bond (to O)", "isotope": "23Na", "quadrupole_coupling_size_MHz": 5.5, "highest_NQR_line_MHz": 2.78}, "Ba": {"Vzz_1e21_V_per_m2": 5.47, "asymmetry": 0.0, "isotope": "137Ba", "quadrupole_coupling_size_MHz": 31.2, "highest_NQR_line_MHz": 15.6}, "O": {"Vzz_1e21_V_per_m2": -3.04, "asymmetry": 0.39, "isotope": "17O", "quadrupole_coupling_size_MHz": 1.88, "highest_NQR_line_MHz": 0.548}}}, "ground_state": {"method": "r²SCAN", "program": "dft", "energy_above_hull_meV_per_atom": 32, "magnetic_order": "none"}, "notes_on_the_results": {"notes": ["The remaining notes are on the crystal's structure and ground state.", "Learned potentials relaxed some other structures of this formula and put them higher, and DFT didn't calculate them, so one may still be lower."]}, "run_times": {"this_property": ["r²SCAN single point with electric field gradients (22 atoms, 175 k-points): 29 s on 4 vCPUs (Intel Xeon)."]}}